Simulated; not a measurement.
{"formula": "RaPtO3", "space_group": "P6_3mc", "property": "spin–orbit splittings at the band edges", "method": {"name": "r²SCAN with spin–orbit coupling", "program": "dft", "known_error": "In our tests on 11 semiconductors with no atom heavier than tellurium, r²SCAN's split-off energies were typically 5% under the measured ones (in Carrier and Wei, arXiv:cond-mat/0403409), while its gaps are usually too narrow, and its spin splittings have had only one test against measurement (Sakano et al., arXiv:1205.3005)."}, "notes": ["The bands, and so the gap, were made self-consistent with spin–orbit coupling, with no atom moved.", "Coordinates of k are in the reciprocal axes of the conventional cell.", "The remaining notes are on the crystal's structure and ground state.", "Nearly all the compounds of Ra from which the hull is built are copies of like elements' compounds, so a missing competing phase is likelier than usual.", "In our tests on compounds of Rh, Ir, Pd, Pt or Au with oxygen or a halogen, the gap in r²SCAN was typically 30 to 50% narrower than HSE06's, which may itself be too wide.", "With spin–orbit coupling a gap in r²SCAN is usually too narrow, so it needn't be nearer the real one than the gap without."], "values": {"r²SCAN_gap_without_the_coupling_eV": 2.38, "r²SCAN_gap_with_the_coupling_eV": 2.21, "valence_top_at": "near k = (0.19, 0, 0)", "conduction_bottom_at": "near k = (0.49, 0, 0.39)", "valence_spin_splitting_meV": 24, "conduction_spin_splitting_meV": 1}, "structure": {"cell": {"a": 5.837, "c": 5.558}, "sites": [["Ra", "2b", "1/3", "2/3", 0], ["Pt", "2a", 0, 0, 0.1377], ["O", "6c", 0.1472, 0.8528, 0.3866]], "relaxed_in": "r²SCAN", "starting_structure": "a guess, made by putting other elements into another crystal's structure, with its cell estimated from like compounds, by learned potentials and a fit to DFT's volumes"}, "ground_state": {"method": "r²SCAN", "program": "dft", "energy_above_hull_meV_per_atom": 0, "magnetic_order": "none"}, "notes_on_the_results": {"notes": ["Without the coupling, neither edge is a threefold level that lies clear of the other bands, so no split-off energy is given.", "Spins at the valence edge: the band's two branches lie 24 meV apart. The edge is a valley away from the k-points at which time reversal makes them meet, so it has no linear coefficient. Of such points the band comes nearest to the edge at Γ, 8.0 meV lower, near which its branches part by 2αk, with α of 0.08 eV Å across [0 0 1] and next to nothing along it.", "Spins at the conduction edge: the band's two branches lie 1.2 meV apart. The edge lies 0.124 Å⁻¹ from L, where time reversal makes them meet, and 62 meV lower than the band there. That is more than the splitting, so the edge has been moved by something else, and no linear coefficient describes it."]}, "run_times": {"this_property": ["r²SCAN+SOC single point with band energies (10 atoms, 4×4×4 k-mesh, with a search for the band edges over many further k-points): 2.0 min on 16 vCPUs (Intel Xeon)."]}}